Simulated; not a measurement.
{"formula": "C28H22N2Nd2O18", "space_group": "P-1", "property": "refractive index and optical absorption", "method": {"name": "r²SCAN+rVV10 by independent particles, moved to HSE06's gap, without excitons, local fields, phonons or spin–orbit coupling", "program": "our DFT code", "known_error": "We have no test with 4f electrons held in the core, and in our tests on 54 other crystals with direct gaps over 1.2 eV, it missed the refractive index measured below the gap by 3% on average."}, "notes": ["Local fields, which are strong in a molecule or a molecular ion, would lower the index most along its bonds, and can halve the birefringence, though they hardly changed a carbonate's. The 4f electrons of Nd are held in the core, so every transition from or to them is missing, and the real crystal can absorb light below these onsets.", "Coordinates of k are in the reciprocal axes of the conventional cell.", "The remaining notes are on the crystal's structure and ground state.", "Nd is calculated as trivalent, with its 4f electrons held in the core, so their moment and levels are left out. Its PAW file is pslibrary's, regenerated with an added f projector that was set by agreement with VASP.", "The gap in r²SCAN+rVV10 is usually too narrow, but the 4f levels that are left out, above all Pr's and Tb's, can really lie inside a wide gap, and make the real one narrower still."], "values": {"refractive_index_at_long_wavelengths": 1.8, "electronic_permittivity": 3.24, "refractive_index_at_589_nm": 1.86, "refractive_index_at_589_nm_by_polarisation": {"at 18° from b": 1.66, "at 42° from a": 1.82, "at 50° from c": 2.06}, "birefringence_at_long_wavelengths": 0.327, "birefringence_at_589_nm": 0.396, "abbe_number": 19, "onset_of_direct_absorption_at_1_per_μm_eV": 4.13, "onset_above_band_gap_eV": 0.05, "onset_of_direct_absorption_at_10_per_μm_eV": 4.13, "direct_absorption_at_589_nm_per_μm": 0, "efficiency_of_an_ideal_solar_cell_0.5_μm_thick_by_direct_absorption_percent": 0.0}, "structure": {"cell": {"a": 7.275, "b": 8.508, "c": 11.87, "alpha": 74.52, "beta": 86.93, "gamma": 85.4}, "sites": [["N", "2i", 0.0076, 0.2061, 0.0661], ["H", "2i", 0.0603, 0.0996, 0.3552], ["H", "2i", 0.093, 0.115, 0.5637], ["H", "2i", 0.102, 0.3754, 0.8502], ["H", "2i", 0.0964, 0.304, 0.5309], ["H", "2i", 0.1408, 0.7278, 0.7961], ["H", "2i", 0.1794, 0.1323, 0.9392], ["H", "2i", 0.2118, 0.1591, 0.7177], ["H", "2i", 0.3636, 0.7549, 0.9123], ["H", "2i", 0.3903, 0.956, 0.0818], ["H", "2i", 0.4176, 0.1316, 0.7445], ["H", "2i", 0.4291, 0.3817, 0.9278], ["Nd", "2i", 0.2989, 0.689, 0.4964], ["C", "2i", 0.024, 0.8024, 0.8182], ["C", "2i", 0.0453, 0.6279, 0.1313], ["C", "2i", 0.0753, 0.4825, 0.3399], ["C", "2i", 0.0882, 0.1009, 0.2646], ["C", "2i", 0.1166, 0.703, 0.0211], ["C", "2i", 0.1586, 0.1215, 0.032], ["C", "2i", 0.1624, 0.5584, 0.2229], ["C", "2i", 0.2382, 0.9999, 0.2339], ["C", "2i", 0.2744, 0.0241, 0.1116], ["C", "2i", 0.3066, 0.6973, -0.0015], ["C", "2i", 0.3542, 0.5581, 0.2031], ["C", "2i", 0.4073, 0.0432, 0.515], ["C", "2i", 0.423, 0.6224, 0.0895], ["C", "2i", 0.4888, 0.4815, 0.2977], ["O", "2i", 0.0217, 0.2133, 0.574], ["O", "2i", 0.0808, 0.5707, 0.6575], ["O", "2i", 0.1648, 0.4756, 0.4299], ["O", "2i", 0.2668, 0.9602, 0.5361], ["O", "2i", 0.2948, 0.1193, 0.7817], ["O", "2i", 0.3342, 0.8939, 0.3081], ["O", "2i", 0.4077, 0.1889, 0.5164], ["O", "2i", 0.4277, 0.6515, 0.7039], ["O", "2i", 0.4823, 0.4449, 0.6244]], "relaxed_in": "r²SCAN+rVV10", "starting_structure": "a measured one from the Crystallography Open Database"}, "ground_state": {"method": "r²SCAN+rVV10", "program": "our DFT code", "energy_above_hull_meV_per_atom": 172, "magnetic_order_without_4f_moments": "none"}, "notes_on_the_results": {"notes": ["Every transition is moved up by 0.76 eV, which makes the least direct gap 4.13 eV, as in HSE06. The band gap in HSE06 is 4.08 eV, and without phonons nothing is absorbed between the two.", "The transition across r²SCAN+rVV10's least direct gap, at the zone-boundary point k = (0.5, 0.5, 0), is forbidden or nearly so: its Kane energy 2|p|²/m is under 0.01 eV. The first transition at that point whose mean Kane energy is 1 eV or more lies 0.16 eV higher. But absorption is strong just above that gap, so the transition across the least direct gap doesn't describe the edge.", "Some polarisation reaches 1 per μm at 4.13 eV, and at 4.60 eV all of them do, a spread of 0.47 eV. The first polarisation lies at 35° from a and the last at 27° from b, 86° apart.", "Up to 11 eV, the mean ε₂, smoothed by 0.1 eV, has peaks of 4.4 at 4.5 eV, 2.5 at 5.5 eV, 2.4 at 6.6 eV and 1.9 at 9.4 eV.", "The onsets share the error of HSE06's gap. In our tests on crystals other than halides to which it gave 4 to 6 eV, HSE06 missed 14 measured band gaps by 0.4 eV on average, nearly always too narrow, and 28 edges of absorption by as much, either way."]}, "run_times": {"this_property": ["Our DFT code, HSE06 single point with band energies (72 atoms, 12 k-points, bands at 7 k-points): 8.5 min on 32 vCPUs (AMD EPYC).", "Our DFT code, r²SCAN+rVV10 single point with independent-particle optics (72 atoms, 24 k-points, 319 bands, k·p interpolation between the k-points): 68 s on 16 vCPUs (AMD EPYC).", "Our DFT code, r²SCAN+rVV10 single point with independent-particle optics (72 atoms, 24 k-points, 1 k-point for the optics, 110 empty bands): 59 s on 16 vCPUs (AMD EPYC).", "Together these used 5.1 vCPU-hours."]}}